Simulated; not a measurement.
{"formula": "Mg2BiH", "space_group": "Pnma", "property": "refractive index and optical absorption", "method": {"name": "r²SCAN with spin–orbit coupling, by independent particles, with the shift that would give HSE06's gap without the coupling, and without excitons, local fields or phonons", "program": "dft", "known_error": "In our tests it missed 15 measured gaps of compounds of Tl, Pb or Bi by 0.4 eV on average, mostly too low, and eight refractive indices were 4% too high."}, "notes": ["Each transition is smeared by 0.1 eV, which limits how well an onset is placed.", "The remaining notes are on the crystal's structure and ground state.", "Without spin–orbit coupling, the gap in r²SCAN of a compound of Pb, Bi or Po can be far wider than the real one, as it is in PbTe and Bi₂Te₃.", "With spin–orbit coupling a gap in r²SCAN is usually too narrow, so it needn't be nearer the real one than the gap without."], "values": {"refractive_index_at_long_wavelengths": 3.61, "electronic_permittivity": 13.0, "refractive_index_at_589_nm": 4.74, "refractive_index_at_589_nm_by_polarisation": {"along a": 5.14, "along b": 4.5, "along c": 4.57}, "birefringence_at_long_wavelengths": 0.236, "birefringence_at_589_nm": 0.638, "abbe_number": null, "onset_of_direct_absorption_at_1_per_μm_eV": 1.2, "onset_above_band_gap_eV": 0.5, "onset_of_direct_absorption_at_10_per_μm_eV": 1.74, "direct_absorption_at_589_nm_per_μm": 28, "efficiency_of_an_ideal_solar_cell_0.5_μm_thick_by_direct_absorption_percent": 15.8}, "structure": {"cell": {"a": 8.346, "b": 5.829, "c": 6.607}, "sites": [["Mg", "4a", 0, 0, 0], ["Mg", "4c", 0.1067, 0.25, 0.4411], ["Bi", "4c", 0.3036, 0.25, 0.8284], ["H", "4c", 0.4894, 0.25, 0.3171]], "relaxed_in": "r²SCAN", "starting_structure": "a calculated one from the Alexandria database"}, "ground_state": {"method": "r²SCAN", "program": "dft", "energy_above_hull_meV_per_atom": 30, "magnetic_order": "none"}, "notes_on_the_results": {"notes": ["Every transition is moved up by 0.07 eV, which without the coupling would make the least direct gap 1.07 eV, as in HSE06. The coupling narrows r²SCAN's least direct gap by 0.08 eV, to 0.92 eV, which the shift makes 0.99 eV. It narrows r²SCAN's band gap by 0.29 eV, and the same change turns the 1.00 eV in HSE06 into 0.71 eV.", "Some polarisation reaches 1 per μm at 1.18 eV, and at 1.27 eV all of them do, a spread of 0.09 eV. By axis, it is first reached at 1.19 eV along a, 1.27 eV along b and 1.18 eV along c.", "Up to 8 eV, the mean ε₂, smoothed by 0.1 eV, has a peak of 20 at 3.3 eV.", "Light of 589 nm lies above the direct gap, so the index there is the real part of a complex one, which we haven't tested and which can change fast with the wavelength. The mean index doesn't rise from 656 nm to 486, where it is 4.71 and 4.31, so it has no Abbe number.", "Sunlight (AM1.5G) offers 60.3 mA/cm² above the band gap of 0.71 eV, of which a film 500 nm thick on a mirror, with no reflection at its front, absorbs 40.8 by direct transitions. With only the radiative loss of a perfect absorber with that gap, a film's efficiency would be 15.8%.", "Without the coupling, by the same functional and shift, absorption would reach 1 per μm at 1.34 eV, which is 0.34 eV above its band gap of 1.00 eV; the spread between polarisations would be 0.38 eV; at 589 nm the absorption would be 13 per μm and the index 5.08; a film's efficiency would be 22.6%."]}, "run_times": {"this_property": ["r²SCAN single point (16 atoms, 36 k-points): 13 s on 4 vCPUs (Intel Xeon).", "HSE06 single point with band energies (16 atoms, 54 k-points, bands at 6 k-points): 37 s on 16 vCPUs (Intel Xeon).", "r²SCAN+SOC single point with band energies (16 atoms, 36 k-points, with a search for the band edges over many further k-points): 18 s on 16 vCPUs (Intel Xeon).", "r²SCAN+SOC ground state and band symmetries (16 atoms, 4×4×4 k-mesh): 2.2 min on 16 vCPUs (Intel Xeon).", "r²SCAN+SOC single point with independent-particle optics (16 atoms, 64 k-points, 1,728-point k-mesh for the optics, 268 bands): 9.4 min on 16 vCPUs (Intel Xeon).", "r²SCAN single point with independent-particle optics (16 atoms, 64 k-points, 1,728-point k-mesh for the optics, 134 bands): 67 s on 16 vCPUs (Intel Xeon).", "r²SCAN single point with independent-particle optics (16 atoms, 72 k-points, 36-point k-mesh for the optics, 134 bands, k·p interpolation between the k-points): 2.0 min on 4 vCPUs (Intel Xeon).", "Together these used 3.8 vCPU-hours."]}}